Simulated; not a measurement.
{"formula": "Rb2NpO2F4", "space_group": "C2/m", "property": "effective masses", "method": {"name": "r²SCAN without spin–orbit coupling or phonons, as the bare bands' conductivity masses, averaged over each edge's carriers at 300 K", "program": "The DFT code and BoltzTraP2 26.3.1"}, "notes": ["A carrier's mass is the harmonic mean over directions.", "The distance to the next band is the least at one k-point, among the states within 0.1 eV of the edge.", "A density-of-states mass is that of one band with both spins which would hold as many carriers.", "The moments are held in their order, which a real crystal may have lost at 300 K. Another order, even of nearly the same energy, can halve or double a heavy mass.", "Values are capped at 50 mₑ. A heavier mass is only rough, and the interpolation's noise can make it far too light.", "In reality an actinide's 5f bands are much changed by spin–orbit coupling and by correlation, which are left out, so the figures for any edge that is made of them are only a rough guide.", "Coordinates of k are in the reciprocal axes of the conventional cell.", "The remaining notes are on the crystal's structure and ground state.", "A partly filled 5f shell has several states in r²SCAN, and a calculation can end in one that is up to 0.1 eV per atom above the lowest, with another gap and another ranking of the magnetic orders.", "The ground state's moments on neptunium are the spins alone, without the orbital moments that spin–orbit coupling brings. The real moments on neptunium, and their order, may be quite different, or they may vanish.", "r²SCAN puts the filled 5f levels of neptunium too high and the empty ones too low, so the real gap may be much wider than r²SCAN's, as it was by 1.5 to 2 eV in our tests of three dioxides.", "With spin–orbit coupling a gap in r²SCAN is usually too narrow, so it needn't be nearer the real one than the gap without.", "r²SCAN can choose the wrong magnetic order, or give one to a crystal that really has none."], "caution": "Some of these results are doubtful; see the notes after them.", "values": {"electron_mass_mₑ": 28, "electron_masses_by_direction_mₑ": {"along b": 9.7, "along c": "over 50", "normal to the bc plane": "over 50"}, "electron_density_of_states_mass_mₑ": 17, "effective_density_of_conduction_states_at_300_K_per_cm3": 1.7e+21, "conduction_bottom_at": "zone-boundary point k = (0.5, 0.5, 0)", "distance_to_the_next_conduction_band_of_its_spin_eV": 0.08, "distance_to_the_conduction_bottom_of_the_other_spin_eV": 0.22, "hole_mass_mₑ": "over 50", "hole_masses_by_direction_mₑ": {"along c": "over 50", "along b": "over 50", "normal to the bc plane": "over 50"}, "hole_density_of_states_mass_mₑ": 26, "effective_density_of_valence_states_at_300_K_per_cm3": 3.4e+21, "valence_top_at": "zone-boundary point k = (0.5, 0.5, 0)", "distance_to_the_next_valence_band_of_its_spin_eV": 1.49, "distance_to_the_valence_top_of_the_other_spin_eV": 1.02}, "structure": {"cell": {"a": 10.532, "b": 6.394, "c": 4.777, "beta": 91.91}, "sites": [["Rb", "4i", 0.3377, 0, 0.6979], ["Np", "2a", 0, 0, 0], ["O", "4i", 0.1347, 0, 0.2387], ["F", "8j", 0.0916, 0.253, 0.7758]], "relaxed_in": "r²SCAN", "starting_structure": "a calculated one, made by putting other elements into a structure from the Materials Project or the Crystallography Open Database and relaxing it with the learned potential PET-OMat"}, "ground_state": {"method": "r²SCAN", "program": "dft", "energy_above_hull_meV_per_atom": 0, "magnetic_order": "ferromagnetic", "kind_of_order_is_decided_in_this_method": false}, "notes_on_the_results": {"notes": ["Electrons, whose edge lies at the zone-boundary point k = (0.5, 0.5, 0): 9.65 mₑ along b, 310 along c and 25000 normal to the bc plane, with a harmonic mean of 28.1. Their density-of-states mass, that of one band with both spins which would hold as many carriers as all their valleys do, is 16.9 mₑ. At the edge's own wavevector, the next band of its spin lies 0.18 eV higher. Among the states within 0.1 eV of the edge, that vertical distance falls to about 0.08 eV. The other spin's edge lies about 0.22 eV higher.", "Holes, whose edge lies at the zone-boundary point k = (0.5, 0.5, 0): 67 mₑ along c, 3600 along b and 30000 normal to the bc plane, with a harmonic mean of 200. Their density-of-states mass, that of one band with both spins which would hold as many carriers as all their valleys do, is 26.2 mₑ. At the edge's own wavevector, the next band of its spin lies 1.57 eV lower. Among the states within 0.1 eV of the edge, that vertical distance falls to about 1.49 eV. The other spin's edge lies about 1.02 eV lower.", "The gap of these bands, 1.69 eV, is well under HSE06's, 4.21, so their edges may be other states than the real ones, or have other shapes.", "The remaining notes are on the crystal's structure and ground state.", "The magnetic order is undecided, since the lowest states are too close to rank with confidence."], "on_the_method": {"known_error": "We have no test on magnets or on bands as narrow as its electrons' and holes', whose masses depend strongly on the functional, and whose real carriers often hop as small polarons."}}, "run_times": {"this_property": ["r²SCAN single point with band energies, 5 runs (9 atoms, 240 k-points, spin-polarised): from 8 s (bands at 1 k-point) to 25 s (bands at 119 k-points) on 16 vCPUs, summing to 92 s.", "BoltzTraP2, band interpolation and Boltzmann transport (9 atoms, 6 bands, 182 irreducible k-points): 6 s on 4 vCPUs (AMD EPYC).", "Together these used 25 vCPU-minutes."]}}